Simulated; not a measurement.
{"formula": "AgGaTe2", "space_group": "I-42d", "property": "electronic permittivity and Born charges", "method": {"name": "HSE06 perturbation theory, with the ions held, on the structure from r²SCAN+rVV10", "program": "dft", "known_error": "In our tests of HSE06 on 19 crystals without moments, the electronic permittivity was typically 2% from the measured one, and at worst 35% too low."}, "notes": ["The structure's stability wasn't tested in HSE06.", "The values leave out spin–orbit coupling.", "The remaining notes are on the crystal's structure and ground state.", "r²SCAN+rVV10 puts Cu's and Ag's filled d levels too high, so such a compound's gap is typically 0.6 to 1.1 eV too narrow, and can close.", "With spin–orbit coupling a gap in r²SCAN+rVV10 is usually too narrow, so it needn't be nearer the real one than the gap without."], "caution": "Some of these results are doubtful; see the notes after them.", "structure": {"cell": {"a": 6.327, "c": 12.05}, "sites": [["Ag", "4a", 0, 0, 0], ["Ga", "4b", 0, 0, 0.5], ["Te", "8d", 0.2684, 0.25, 0.125]], "relaxed_in": "r²SCAN+rVV10", "starting_structure": "a measured one from the Crystallography Open Database"}, "values": {"electronic_permittivity": null, "refractive_index": null, "principal_refractive_indices": null, "birefringence": null, "reflectance_below_the_gap": null, "electronic_polarisability_Å3_per_formula_unit": null, "electronic_permittivity_tensor": null, "born_charges_e": null}, "measured": ["The measured refractive index is 3, the average index at wavelengths beyond several microns, on undoped crystals (Ohmer et al., Journal of Applied Physics, 1999).", "The measured birefringence is 0.017, for light of 15 μm, on undoped crystals (Ohmer et al., Journal of Applied Physics, 1999).", "An index that is measured with visible or near-infrared light lies above its long-wavelength limit, and the more so the nearer the light is to the gap."], "ground_state": {"method": "r²SCAN+rVV10", "program": "dft", "energy_above_hull_meV_per_atom": 0, "magnetic_order": "none"}, "notes_on_the_results": {"notes": ["The numbers that follow are only as calculated, and are too unsure to count as results. The response to a field didn't converge with the k-points of our usual mesh, and no finer one was run.", "Electronic permittivity ε∞, with the ions held: 8.03 in the plane of a and b and 8.07 along c, with a mean of 8.04. Well below the gap and above the vibrations, the mean gives a refractive index of 2.836, and the birefringence is 0.008, with the higher index for a field along c.", "Born charges in e, as means over directions: Ag +1.08, Ga +2.62, Te −1.85 (principal values −2.52, −1.64 and −1.38).", "Where the gap without exact exchange is narrow or closed, as it is here, HSE06's electronic permittivity can be far off.", "The remaining notes are on the crystal's structure and ground state.", "Learned potentials relaxed some other structures of this formula and put them higher, and DFT didn't calculate them, so one may still be lower."]}, "run_times": {"this_property": ["HSE06 single point (8 atoms, 32 k-points): 23 s on 16 vCPUs (AMD EPYC).", "HSE06 DFPT permittivity and Born charges with their ground state (8 atoms, 32 k-points): 8.7 min on 16 vCPUs (AMD EPYC).", "Together these used 2.4 vCPU-hours."]}}